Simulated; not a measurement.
{"formula": "Pd4Zn2GaSn", "space_group": "P4/mmm", "property": "Mössbauer parameters", "of": {"nucleus": "119Sn"}, "method": {"name": "r²SCAN", "program": "dft", "known_error": "In our tests its isomer shifts missed 27 measured ones by 0.12 mm/s on average, and its splittings were typically a quarter off, and too large for tin(II)."}, "notes": ["The parameters are for atoms at rest. Velocities are for the γ ray of 23.87 keV. The splitting has the sign of eQVzz, for the excited level's tabulated quadrupole moment Q of −132 mb (Stone, IAEA, INDC(NDS)-0833, 2021).", "The isomer shift is against CaSnO₃ or SnO₂, from the density at the nucleus by a straight line that is fitted to the measured shifts of 27 sites. How well it ranks similar crystals hasn't been tested.", "Spin–orbit coupling is left out, which can move the gradients at and beside Sn. In our tests it moved some heavy elements' by next to nothing, and Bi's in Bi₂Se₃ by over half."], "structure": {"cell": {"a": 4.286, "c": 6.559}, "sites": [["Pd", "4i", 0, 0.5, 0.2659], ["Zn", "1a", 0, 0, 0], ["Zn", "1d", 0.5, 0.5, 0.5], ["Ga", "1b", 0, 0, 0.5], ["Sn", "1c", 0.5, 0.5, 0]], "relaxed_in": "r²SCAN", "starting_structure": "a calculated one from the Open Quantum Materials Database"}, "values": {"sites": {"Sn": {"isomer_shift_mm_per_s": 1.41, "quadrupole_splitting_mm_per_s": 0.33, "Vzz_1e21_V_per_m2": -3.95, "asymmetry": 0, "Vzz_axis": "along c"}}}, "ground_state": {"method": "r²SCAN", "program": "dft", "energy_above_hull_meV_per_atom": 57, "magnetic_order": "none"}, "notes_on_the_results": {"notes": ["By Löwdin's projections, Sn's valence shell holds 1.41 s and 3.14 p electrons, of which the p orbital along the axis of Vzz holds 1.05 electrons, and the two across it 1.05 each on average. These counts move charge from anions to cations, so they compare only between sites with like neighbours, and to about 0.03 electron. In our tests an imbalance of under 0.2 electron followed the gradient poorly. In a few test crystals an s electron was worth about +3.6 mm/s of shift, and a p electron −0.4."]}, "run_times": {"this_property": ["r²SCAN single point with electric field gradients (8 atoms, 3,200 k-points): 38 s on 16 vCPUs (Intel Xeon).", "r²SCAN single point with electric field gradients (8 atoms, 1,536 k-points): 74 s on 4 vCPUs (Intel Xeon).", "r²SCAN single point (8 atoms, 720 k-points): 59 s on 4 vCPUs (Intel Xeon).", "Together these used 19 vCPU-minutes."]}}